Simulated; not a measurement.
{"series": "Permittivity and gap: rutile TiO₂ with 2 Al for Ti and 1 O vacancy in 8 formula units, in the lowest arrangement found, as a (hkl) film clamped to the lattice of MoO₂", "what_changes": "the film's plane", "about": "These values are gathered from the members' own records, and the series may have further members that aren't given here. A pair of members is compared in the methods that have both. The methods disagree on it if two put it in opposite orders, each by more than any stated margin, and it's otherwise too close to tell if one is within that margin. Signs are counted likewise. A percentage is null where the mean size is within the margin. Agreement between methods doesn't show that they're right.", "quantities": [{"quantity": "1000 over the static permittivity normal to the film", "methods_and_checks": ["DFT in VASP at 0 K, in small ordered cells, from structures that the learned potential PET-MAD proposed. Each functional has its own relaxations. A ferroelectric cell's permittivity is that of one frozen domain. So a dopant or strain that makes it more polar can lower it here, and yet raise it at room temperature, by bringing the Curie point nearer. No such permittivity has a check against measurements. Of the checks against measurements that bear on such cells, r²SCAN+rVV10 passed 1 and missed 4, as the members' records say. It missed the check of changes with doping and alloying. A doped cell is one arrangement in one shape of cell, either of which can decide the sign of a change. Undoped rutile TiO₂ is much too soft here. Its permittivity in r²SCAN+rVV10 is about 270 along a and 440 along c, against a measured 90 and 167 at room temperature, and 115 and 251 at 4 K (Samara and Peercy). So it probably turns polar too readily with strain or dopants. In PBEsol even the stress-free crystal distorts, by its vibration at (½, ½, ¼), which the real one doesn't."], "members": [{"member": "(101)", "note": "As the cell repeats, its added Al atoms form endless sheets of sites under 4.7 Å apart. By formal charges, its ions' shifts give a polarisation in µC/cm² of 20.8 in r²SCAN+rVV10, 21.5 in PBEsol and 19.5 in the LDA. Since the film keeps the shear of its dopants' order, lengths in its plane differ by up to 1.3% in r²SCAN+rVV10 from those of an unsheared film on that electrode, whose permittivity could differ by tens of percent. Its own record lists a doubt.", "r²SCAN+rVV10": 15.0, "PBEsol": 13.0, "LDA": 15.0}, {"member": "(110)", "note": "As the cell repeats, its added Al atoms form endless sheets of sites under 4.7 Å apart. By formal charges, its ions' shifts give a polarisation in µC/cm² of 11.5 in r²SCAN+rVV10, 11.6 in PBEsol and 9.8 in the LDA. Since the film keeps the shear of its dopants' order, lengths in its plane differ by up to 1.5% in r²SCAN+rVV10 from those of an unsheared film on that electrode, whose permittivity could differ by tens of percent. Its own record lists a doubt.", "r²SCAN+rVV10": 16.1, "PBEsol": 15.5, "LDA": 17.1}], "agreement": {"margin": 0.4, "all methods": {"on_each_member's_sign": {"agree": 2, "disagree": 0}, "on_each_pair's_order": {"agree": 1, "disagree": 0}}, "PBEsol against r²SCAN+rVV10": {"on_each_member's_sign": {"agree": 2, "disagree": 0}, "on_each_pair's_order": {"agree": 1, "disagree": 0}, "mean_difference": -1.3, "mean_absolute_difference_as_percent_of_the_mean_size": 8.4, "mean_absolute_difference_in_changes_between_members_as_percent_of_their_mean_size": 127.3}, "LDA against r²SCAN+rVV10": {"on_each_member's_sign": {"agree": 2, "disagree": 0}, "on_each_pair's_order": {"agree": 1, "disagree": 0}, "mean_difference": 0.5, "mean_absolute_difference_as_percent_of_the_mean_size": 3.2, "mean_absolute_difference_in_changes_between_members_as_percent_of_their_mean_size": 90.9}}}, {"quantity": "1000 over the mean static permittivity", "methods_and_checks": ["DFT in VASP at 0 K, in small ordered cells, from structures that the learned potential PET-MAD proposed. Each functional has its own relaxations. A ferroelectric cell's permittivity is that of one frozen domain. So a dopant or strain that makes it more polar can lower it here, and yet raise it at room temperature, by bringing the Curie point nearer. No such permittivity has a check against measurements. Of the checks against measurements that bear on such cells, r²SCAN+rVV10 passed 1 and missed 4, as the members' records say. It missed the check of changes with doping and alloying. A doped cell is one arrangement in one shape of cell, either of which can decide the sign of a change. Undoped rutile TiO₂ is much too soft here. Its permittivity in r²SCAN+rVV10 is about 270 along a and 440 along c, against a measured 90 and 167 at room temperature, and 115 and 251 at 4 K (Samara and Peercy). So it probably turns polar too readily with strain or dopants. In PBEsol even the stress-free crystal distorts, by its vibration at (½, ½, ¼), which the real one doesn't."], "members": [{"member": "(101)", "note": "As the cell repeats, its added Al atoms form endless sheets of sites under 4.7 Å apart. By formal charges, its ions' shifts give a polarisation in µC/cm² of 20.8 in r²SCAN+rVV10, 21.5 in PBEsol and 19.5 in the LDA. Since the film keeps the shear of its dopants' order, lengths in its plane differ by up to 1.3% in r²SCAN+rVV10 from those of an unsheared film on that electrode, whose permittivity could differ by tens of percent. Its own record lists a doubt.", "r²SCAN+rVV10": 16.6, "PBEsol": 15.3, "LDA": 17.6}, {"member": "(110)", "note": "As the cell repeats, its added Al atoms form endless sheets of sites under 4.7 Å apart. By formal charges, its ions' shifts give a polarisation in µC/cm² of 11.5 in r²SCAN+rVV10, 11.6 in PBEsol and 9.8 in the LDA. Since the film keeps the shear of its dopants' order, lengths in its plane differ by up to 1.5% in r²SCAN+rVV10 from those of an unsheared film on that electrode, whose permittivity could differ by tens of percent. Its own record lists a doubt.", "r²SCAN+rVV10": 21.5, "PBEsol": 19.5, "LDA": 20.4}], "agreement": {"margin": 0.4, "all methods": {"on_each_member's_sign": {"agree": 2, "disagree": 0}, "on_each_pair's_order": {"agree": 1, "disagree": 0}}, "PBEsol against r²SCAN+rVV10": {"on_each_member's_sign": {"agree": 2, "disagree": 0}, "on_each_pair's_order": {"agree": 1, "disagree": 0}, "mean_difference": -1.65, "mean_absolute_difference_as_percent_of_the_mean_size": 8.7, "mean_absolute_difference_in_changes_between_members_as_percent_of_their_mean_size": 14.3}, "LDA against r²SCAN+rVV10": {"on_each_member's_sign": {"agree": 2, "disagree": 0}, "on_each_pair's_order": {"agree": 1, "disagree": 0}, "mean_difference": -0.05, "mean_absolute_difference_as_percent_of_the_mean_size": 5.5, "mean_absolute_difference_in_changes_between_members_as_percent_of_their_mean_size": 42.9}}}, {"quantity": "the permittivity between fields of ±1 MV/cm normal to the film", "methods_and_checks": ["DFT in VASP at 0 K, in small ordered cells, from structures that the learned potential PET-MAD proposed. Each functional has its own relaxations. Of the checks against measurements that bear on such cells, r²SCAN+rVV10 passed none and missed 1, as the members' records say. A doped cell is one arrangement in one shape of cell, either of which can decide the sign of a change."], "members": [{"member": "(101)", "note": "As the cell repeats, its added Al atoms form endless sheets of sites under 4.7 Å apart. Since the film keeps the shear of its dopants' order, lengths in its plane differ by up to 1.3% in r²SCAN+rVV10 from those of an unsheared film on that electrode, whose permittivity could differ by tens of percent. Its own record lists a doubt.", "r²SCAN+rVV10": 65.2, "PBEsol": 73.6, "LDA": 64.8}, {"member": "(110)", "note": "As the cell repeats, its added Al atoms form endless sheets of sites under 4.7 Å apart. Since the film keeps the shear of its dopants' order, lengths in its plane differ by up to 1.5% in r²SCAN+rVV10 from those of an unsheared film on that electrode, whose permittivity could differ by tens of percent. Its own record lists a doubt.", "r²SCAN+rVV10": 65.4, "PBEsol": 100.0, "LDA": 59.9}], "agreement": {"margin": 1.9, "all methods": {"on_each_member's_sign": {"agree": 2, "disagree": 0}, "on_each_pair's_order": {"agree": 0, "disagree": 1}}, "PBEsol against r²SCAN+rVV10": {"on_each_member's_sign": {"agree": 2, "disagree": 0}, "on_each_pair's_order": {"agree": 0, "disagree": 0, "too_close_to_tell": 1}, "mean_difference": 21.5, "mean_absolute_difference_as_percent_of_the_mean_size": 32.9, "mean_absolute_difference_in_changes_between_members_as_percent_of_their_mean_size": null}, "LDA against r²SCAN+rVV10": {"on_each_member's_sign": {"agree": 2, "disagree": 0}, "on_each_pair's_order": {"agree": 0, "disagree": 0, "too_close_to_tell": 1}, "mean_difference": -2.95, "mean_absolute_difference_as_percent_of_the_mean_size": 4.5, "mean_absolute_difference_in_changes_between_members_as_percent_of_their_mean_size": null}}}, {"quantity": "the gap, in eV", "methods_and_checks": ["DFT in VASP at 0 K, in small ordered cells, from structures that the learned potential PET-MAD proposed. Each functional has its own relaxations, but for the hybrids and any G₀W₀, which are on the r²SCAN+rVV10 structures. Of the checks against measurements that bear on such cells, HSE06 passed 1 and missed none, as the members' records say. A doped cell is one arrangement in one shape of cell, either of which can decide the sign of a change."], "members": [{"member": "(101)", "note": "As the cell repeats, its added Al atoms form endless sheets of sites under 4.7 Å apart. Since the film keeps the shear of its dopants' order, lengths in its plane differ by up to 1.3% in r²SCAN+rVV10 from those of an unsheared film on that electrode, whose permittivity could differ by tens of percent. Its own record lists a doubt.", "r²SCAN+rVV10": 2.63, "PBEsol": 2.25, "LDA": 2.19, "HSE06": 3.85, "dielectric-dependent hybrid": 3.95}, {"member": "(110)", "note": "As the cell repeats, its added Al atoms form endless sheets of sites under 4.7 Å apart. Since the film keeps the shear of its dopants' order, lengths in its plane differ by up to 1.5% in r²SCAN+rVV10 from those of an unsheared film on that electrode, whose permittivity could differ by tens of percent. Its own record lists a doubt.", "r²SCAN+rVV10": 2.9, "PBEsol": 2.44, "LDA": 2.39, "HSE06": 4.11, "dielectric-dependent hybrid": 4.17}], "agreement": {"margin": 0.02, "all methods": {"on_each_member's_sign": {"agree": 2, "disagree": 0}, "on_each_pair's_order": {"agree": 1, "disagree": 0}}, "PBEsol against r²SCAN+rVV10": {"on_each_member's_sign": {"agree": 2, "disagree": 0}, "on_each_pair's_order": {"agree": 1, "disagree": 0}, "mean_difference": -0.42, "mean_absolute_difference_as_percent_of_the_mean_size": 15.2, "mean_absolute_difference_in_changes_between_members_as_percent_of_their_mean_size": 29.6}, "LDA against r²SCAN+rVV10": {"on_each_member's_sign": {"agree": 2, "disagree": 0}, "on_each_pair's_order": {"agree": 1, "disagree": 0}, "mean_difference": -0.475, "mean_absolute_difference_as_percent_of_the_mean_size": 17.2, "mean_absolute_difference_in_changes_between_members_as_percent_of_their_mean_size": 25.9}, "HSE06 against r²SCAN+rVV10": {"on_each_member's_sign": {"agree": 2, "disagree": 0}, "on_each_pair's_order": {"agree": 1, "disagree": 0}, "mean_difference": 1.22, "mean_absolute_difference_as_percent_of_the_mean_size": 43.9, "mean_absolute_difference_in_changes_between_members_as_percent_of_their_mean_size": 3.7}, "dielectric-dependent hybrid against r²SCAN+rVV10": {"on_each_member's_sign": {"agree": 2, "disagree": 0}, "on_each_pair's_order": {"agree": 1, "disagree": 0}, "mean_difference": 1.3, "mean_absolute_difference_as_percent_of_the_mean_size": 46.8, "mean_absolute_difference_in_changes_between_members_as_percent_of_their_mean_size": 18.5}}}]}